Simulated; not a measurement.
{"formula": "Rb2Mg2BiSb", "space_group": "P4mm", "property": "band gap", "method": {"name": "HSE06, without phonons or spin–orbit coupling, but for the values that name the coupling", "program": "dft", "known_error": "In our tests on 56 compounds of Tl, Pb or Bi, HSE06 without spin–orbit coupling missed the measured gap by 0.5 eV on average, and was usually too wide."}, "notes": ["The change that spin–orbit coupling makes to the gap is from HSE06 made self-consistent with it.", "In our tests on 16 gaps under 4 eV, HSE06 with the coupling was 0.2 eV narrower than measured on average, and it can be 1 eV narrower in an ionic crystal."], "values": {"band_gap_eV": 1.39, "gap_type": "indirect", "valence_top_at": "Z", "conduction_bottom_at": "Γ", "least_direct_gap_eV": 1.45, "least_direct_gap_at": "Γ", "band_gap_with_spin_orbit_eV": 0.93, "least_direct_gap_with_spin_orbit_eV": 1.0}, "structure": {"cell": {"a": 4.907, "c": 8.547}, "sites": [["Rb", "1a", 0, 0, 0], ["Rb", "1b", 0.5, 0.5, 0.2933], ["Mg", "2c", 0.5, 0, 0.6514], ["Bi", "1a", 0, 0, 0.4536], ["Sb", "1b", 0.5, 0.5, 0.8398]], "relaxed_in": "r²SCAN+rVV10", "starting_structure": "a calculated one from the Open Quantum Materials Database"}, "ground_state": {"method": "r²SCAN+rVV10", "program": "dft", "energy_above_hull_meV_per_atom": 1, "band_gap_eV": 1.26, "band_gap_with_spin_orbit_eV": 0.86, "magnetic_order": "none"}, "run_times": {"this_property": ["HSE06 single point with band energies, 2 runs (6 atoms, bands at 1 k-point): 10 s (18 k-points) and 19 s (64 k-points) on 16 vCPUs (Intel Xeon).", "HSE06+SOC single point with band energies (6 atoms, 18 k-points, bands at 1 k-point): 34 s on 16 vCPUs (Intel Xeon).", "Together these used 17 vCPU-minutes."]}}